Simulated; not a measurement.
{"formula": "Na2BaCeBr8", "space_group": "P2/m", "property": "electric field gradients and quadrupole couplings", "method": {"name": "r²SCAN+rVV10", "program": "dft", "known_error": "In our tests on 74 crystals, 83 quadrupole couplings of various elements lay typically 10% from the measured ones, and within 25% four times in five, though small ones can be far off."}, "notes": ["The gradients are for atoms at rest. Vzz is the tensor's principal value of largest size. A coupling is the size of eQVzz/h, for the isotope's tabulated quadrupole moment Q (Stone, IAEA, INDC(NDS)-0833, 2021). A site's number counts its element's sites in the structure's order.", "Spin–orbit coupling is left out, which can move the gradients at and beside Ce. In our tests it moved some heavy elements' by next to nothing, and Bi's in Bi₂Se₃ by over half.", "The remaining notes are on the crystal's structure and ground state.", "r²SCAN leaves the 4f electron of trivalent Ce at the Fermi level, which can make an insulator a metal. A partly filled 4f shell has several states in r²SCAN, and a calculation can end in one that is up to 0.1 eV per atom above the lowest."], "caution": "Some of these results are doubtful; see the notes after them.", "values": {"sites": {"Na": {"Vzz_1e21_V_per_m2": 0.41, "asymmetry": 0.62, "isotope": "23Na", "quadrupole_coupling_size_MHz": 1.02, "highest_NQR_line_MHz": 0.542}, "Ba": {"Vzz_1e21_V_per_m2": -13.0, "asymmetry": 0.64, "isotope": "137Ba", "quadrupole_coupling_size_MHz": 73.9, "highest_NQR_line_MHz": 39.4}, "Ce": {"Vzz_1e21_V_per_m2": null}, "Br1": {"Vzz_1e21_V_per_m2": -4.47, "asymmetry": 0.79, "Vzz_axis": "at 60° to its shortest bond (to Na)", "isotope": "79Br", "quadrupole_coupling_size_MHz": 33.4, "highest_NQR_line_MHz": 18.3}, "Br2": {"Vzz_1e21_V_per_m2": 10.9, "asymmetry": 0.45, "Vzz_axis": "towards a neighbouring Ce", "isotope": "79Br", "quadrupole_coupling_size_MHz": 81.2, "highest_NQR_line_MHz": 42.0}, "Br3": {"Vzz_1e21_V_per_m2": 8.98, "asymmetry": 0.97, "isotope": "79Br", "quadrupole_coupling_size_MHz": 67.0, "highest_NQR_line_MHz": 38.4}}}, "structure": {"cell": {"a": 6.721, "b": 9.197, "c": 6.803, "beta": 90.79}, "sites": [["Na", "2i", 0, 0.2404, 0], ["Ba", "1g", 0.5, 0, 0.5], ["Ce", "1h", 0.5, 0.5, 0.5], ["Br", "2m", 0.2382, 0, 0.1261], ["Br", "2n", 0.2552, 0.5, 0.1674], ["Br", "4o", 0.2546, 0.2838, 0.6529]], "relaxed_in": "r²SCAN+rVV10", "starting_structure": "a calculated one from the Alexandria database"}, "ground_state": {"method": "r²SCAN+rVV10", "program": "dft", "energy_above_hull_meV_per_atom": 78, "magnetic_order": "none"}, "notes_on_the_results": {"notes": ["In 10²¹ V/m², Vzz comes out as −4.56 (asymmetry 0.25) at Ce. That isn't given as a value, since the f shell may be partly filled, and this calculation can't be relied on for which of its orbitals are filled.", "By Löwdin's projections, Br1's p orbital along the axis of Vzz holds 1.89 electrons, and the two across it 1.87 each on average; Br2's p orbital along the axis of Vzz holds 1.71 electrons, and the two across it 1.85 each on average; Br3's p orbital along the axis of Vzz holds 1.71 electrons, and the two across it 1.82 each on average. These counts move charge from anions to cations, so they compare only between sites with like neighbours, and to about 0.03 electron. In our tests an imbalance of under 0.2 electron followed the gradient poorly.", "Where the asymmetry is near 1, Vzz's sign and axis say little.", "The remaining notes are on the crystal's structure and ground state.", "In r²SCAN+rVV10, a gap as narrow as this crystal's is often half the real one, or less.", "Its Ce comes out tetravalent, with no moment, which is doubtful in a compound without N, O, F or Cl: in our tests Ce was trivalent in all 30 such compounds that had a gap and a measured structure, though most of their formulas ask for that. So the real crystal, if it exists, may have moments on Ce, and then a narrower gap or none, whatever the method's usual error."]}, "run_times": {"this_property": ["r²SCAN+rVV10 single point with electric field gradients (12 atoms, 96 k-points): 24 s on 16 vCPUs (Intel Xeon).", "r²SCAN+rVV10 single point (12 atoms, 96 k-points): 25 s on 16 vCPUs (Intel Xeon).", "Together these used 13 vCPU-minutes."]}}